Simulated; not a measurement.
{"material": "amorphous Si₀.₆Ge₀.₄O₂ on monolayer MoSe₂", "family": "amorphous insulators on monolayer channels", "design": {"channel": "MoSe2", "host": "Si", "guest": "Ge", "share": 0.4, "nitrogen": 0}, "what": "one periodic stack of amorphous Si₀.₆Ge₀.₄O₂ and monolayer MoSe₂, with two interfaces", "formula": "Mo12Ge18H8O94Se24Si27", "method": "A stack is periodic, with one perfect trigonal prismatic sheet of 12 formula units between the two faces of a film of the insulator. The film was melted and quenched alone by the learned potential PET-MAD, with every mass set to 25 u, and four hydrogens on each face, which extra anions balance (two H₂O in an oxide). Restraints kept it within 21 Å, the anions apart, and each hydrogen on an anion near its face. That potential, with D3's dispersion, laid the sheet on the film and set the stack's height. Then r²SCAN+rVV10 relaxed its atoms for up to about eight steps at Γ, and r²SCAN at one other k-point lined up the sheet and the film's middle by the potentials at their atoms. The insulator's edges are medians over 6 cells of the glass alone, which PET-MAD quenched and r²SCAN relaxed. They are from PBE0 with 1/ε∞ of exact exchange, in one snapshot of PET-MAD's zero-point and 300 K vibrations. The sheet is cut from the 2H crystal, as r²SCAN+rVV10 relaxes that. Its edges are the free sheet's in HSE06, each moved as spin–orbit coupling moves r²SCAN's. The code is our DFT code, but for the crystal, the spin–orbit shifts and the glass's ε∞, which are VASP's.", "check_against_measurements": {"summary": "This method failed its check, against 20 barriers for holes by photoemission on MoS₂ and WS₂ of one or more layers. A change of insulator was 1.31 eV off (root mean square), where 0.5 was allowed and predicting no change gives 1.28. The values were 1.0 eV off, and the worst, one each of TiO₂ and ZnO, 2.5 eV. Three changes of channel on silica were 0.95 eV off, against 0.57. Six conduction edges by internal photoemission were from 0.4 eV too low to 1.4 eV too high. These figures are from before hydrogen was tethered to the anions in the melt. The channel's gap, which the barrier for electrons subtracts, is unchecked, as are the density, the permittivity and the bonds.", "properties": {}}, "caveats": ["The barriers rest on the dipoles of the film's faces, which the potential and the assumed amount of hydrogen set, and the standard errors leave that out. The potential feels no long-range field, and nothing keeps a film unpolarised. So a stack's barriers are for the film's middle, between faces whose own can differ by 2 eV. An insulator that is grown on a sheet may meet it quite differently, and its screening of the sheet's gap isn't included.", "A stack has a gap if r²SCAN gives it over 0.3 eV at its one k-point. The others are averaged in, and the mean is unsound if they are the majority.", "By our own rule, a cell is partly crystallised if its cations' strongest Bragg peak is over half a perfect crystal's. Glassy ones have 0.15 to 0.4 of it, and some lie between.", "The hybrid's gaps of these glasses can miss those of real films by about 2 eV either way. Silica's is 9.9 eV against a measured 8.9 (Afanas'ev and Stesmans, 2000).", "The quick quench leaves defects in some films, such as molecules of water, or silicon with under four anions."], "this_stack": {"electron_barrier_ev": 3.703, "hole_barrier_ev": 3.041, "r2scan_gap_at_one_k_point_ev": 0.138}, "mean_of_all_stacks": {"electron_barrier_ev": 1.932, "hole_barrier_ev": 4.81, "percent_with_a_gap": 68.75}, "partly_crystallised": false, "strongest_bragg_peak_of_the_cations": 0.222, "closest_pair_across_without_hydrogen": {"atoms": "Se–O", "angstrom": 2.88}, "hydrogens_on_no_anion": 0, "oxygens_with_two_or_more_hydrogens": 0, "silicons_with_under_four_anions": 0, "quench_ps": 13.8, "structure_from_learned_potential": {"lattice_angstrom": [[11.46, 0.0, 0.0], [-5.73, 9.924, 0.0], [0.0, 0.0, 28.533]], "sites_fractional": [["Mo", 0.1519, 0.6549, 0.0553], ["Se", 0.8161, 0.3206, 0.9983], ["Se", 0.8181, 0.3222, 0.1144], ["Mo", 0.316, 0.9881, 0.0568], ["Se", 0.9839, 0.6548, 0.998], ["Se", 0.986, 0.6551, 0.1123], ["Mo", 0.1498, 0.1545, 0.0561], ["Se", 0.8174, 0.8225, 0.9974], ["Se", 0.8174, 0.8243, 0.1129], ["Mo", 0.3168, 0.4882, 0.0562], ["Se", 0.9845, 0.1557, 0.9976], ["Se", 0.9827, 0.155, 0.1136], ["Mo", 0.4837, 0.8228, 0.056], ["Se", 0.151, 0.4877, 0.9976], ["Se", 0.1505, 0.4884, 0.114], ["Mo", 0.4837, 0.3223, 0.0569], ["Se", 0.1514, 0.9893, 0.9982], ["Se", 0.1484, 0.9875, 0.1144], ["Mo", 0.6509, 0.6563, 0.0559], ["Se", 0.3179, 0.3217, 0.9983], ["Se", 0.3153, 0.3209, 0.1141], ["Mo", 0.8169, 0.9897, 0.0553], ["Se", 0.4837, 0.6558, 0.998], ["Se", 0.4837, 0.6557, 0.1138], ["Mo", 0.6503, 0.1553, 0.0567], ["Se", 0.3177, 0.8237, 0.998], ["Se", 0.3163, 0.8208, 0.1141], ["Mo", 0.8175, 0.4878, 0.0562], ["Se", 0.4824, 0.1549, 0.9994], ["Se", 0.4831, 0.1554, 0.115], ["Mo", 0.9843, 0.8227, 0.0556], ["Se", 0.6511, 0.4886, 0.9989], ["Se", 0.6519, 0.4907, 0.1144], ["Mo", 0.9839, 0.3219, 0.0559], ["Se", 0.6495, 0.9899, 0.9978], ["Se", 0.6508, 0.9885, 0.1141], ["Si", 0.7318, 0.1139, 0.281], ["Si", 0.3913, 0.4981, 0.7717], ["Si", 0.4939, 0.1223, 0.8531], ["O", 0.7912, 0.1139, 0.3327], ["O", 0.2616, 0.4367, 0.2911], ["O", 0.8476, 0.7021, 0.4988], ["O", 0.6506, 0.4397, 0.6184], ["O", 0.6568, 0.9393, 0.4249], ["O", 0.0762, 0.9903, 0.7648], ["Si", 0.3371, 0.0114, 0.3712], ["Si", 0.808, 0.9516, 0.4249], ["O", 0.8687, 0.4756, 0.5262], ["O", 0.3158, 0.0778, 0.3229], ["O", 0.2808, 0.2724, 0.3488], ["Si", 0.8383, 0.2313, 0.6186], ["Si", 0.9364, 0.8659, 0.4935], ["O", 0.8789, 0.7328, 0.7831], ["O", 0.9985, 0.2833, 0.6206], ["O", 0.1195, 0.2564, 0.2222], ["O", 0.0072, 0.0838, 0.3006], ["O", 0.382, 0.1279, 0.4095], ["O", 0.7621, 0.0885, 0.6458], ["O", 0.4542, 0.8604, 0.755], ["O", 0.3077, 0.4511, 0.4764], ["Si", 0.0568, 0.0439, 0.8154], ["Si", 0.5296, 0.0217, 0.7618], ["O", 0.0442, 0.902, 0.4506], ["O", 0.2373, 0.5332, 0.6029], ["Si", 0.4676, 0.1654, 0.695], ["O", 0.671, 0.7541, 0.8227], ["Ge", 0.6761, 0.3136, 0.3324], ["O", 0.4457, 0.0604, 0.6521], ["O", 0.1561, 0.0358, 0.6284], ["O", 0.154, 0.8314, 0.8088], ["Ge", 0.9357, 0.6312, 0.3323], ["O", 0.096, 0.6297, 0.6345], ["O", 0.8342, 0.5491, 0.6854], ["O", 0.5956, 0.4488, 0.8919], ["Si", 0.0661, 0.7985, 0.4185], ["Si", 0.1972, 0.9238, 0.8563], ["O", 0.5008, 0.757, 0.3423], ["O", 0.4146, 0.209, 0.5815], ["O", 0.6896, 0.2318, 0.2825], ["Ge", 0.7091, 0.3075, 0.4405], ["O", 0.461, 0.4801, 0.8201], ["O", 0.6302, 0.8604, 0.6955], ["O", 0.6656, 0.0885, 0.7305], ["Ge", 0.0152, 0.1803, 0.7407], ["Si", 0.7246, 0.4079, 0.6612], ["O", 0.4383, 0.085, 0.744], ["O", 0.7947, 0.2283, 0.564], ["O", 0.8294, 0.6904, 0.8729], ["O", 0.0363, 0.3855, 0.5278], ["O", 0.3093, 0.4897, 0.3843], ["Si", 0.3698, 0.238, 0.3136], ["O", 0.327, 0.7686, 0.2751], ["O", 0.6945, 0.4702, 0.818], ["O", 0.7864, 0.4828, 0.4348], ["Ge", 0.591, 0.7825, 0.3941], ["Ge", 0.079, 0.8973, 0.5901], ["Ge", 0.218, 0.594, 0.659], ["O", 0.2073, 0.8794, 0.3911], ["O", 0.0759, 0.7916, 0.7077], ["O", 0.39, 0.4142, 0.6383], ["Ge", 0.3226, 0.3479, 0.5185], ["O", 0.9362, 0.0833, 0.4035], ["O", 0.3542, 0.9904, 0.8695], ["O", 0.8167, 0.4953, 0.2074], ["O", 0.8458, 0.4765, 0.8964], ["O", 0.4766, 0.6449, 0.7476], ["O", 0.0731, 0.6507, 0.2312], ["O", 0.4602, 0.2379, 0.8335], ["O", 0.516, 0.6477, 0.4324], ["Si", 0.1747, 0.7451, 0.2733], ["O", 0.6632, 0.2318, 0.3854], ["O", 0.2259, 0.4484, 0.6915], ["Ge", 0.9524, 0.1446, 0.3465], ["O", 0.8811, 0.6689, 0.2803], ["O", 0.1313, 0.1934, 0.6996], ["O", 0.2417, 0.4753, 0.783], ["O", 0.5616, 0.2598, 0.4718], ["O", 0.3801, 0.7247, 0.673], ["Ge", 0.2973, 0.3198, 0.6873], ["Si", 0.2277, 0.3803, 0.3445], ["O", 0.8436, 0.9284, 0.4777], ["O", 0.4591, 0.3906, 0.4242], ["Si", 0.2647, 0.3531, 0.2449], ["O", 0.5932, 0.9693, 0.2736], ["O", 0.3606, 0.4705, 0.2072], ["O", 0.6116, 0.3043, 0.6976], ["O", 0.1391, 0.5881, 0.7198], ["Si", 0.1447, 0.4603, 0.7385], ["O", 0.8097, 0.3395, 0.6438], ["Si", 0.8198, 0.7771, 0.8274], ["O", 0.4421, 0.9634, 0.3551], ["Ge", 0.0464, 0.8256, 0.763], ["O", 0.8655, 0.0409, 0.7242], ["O", 0.5976, 0.1843, 0.8969], ["O", 0.3132, 0.2113, 0.487], ["O", 0.1708, 0.0513, 0.851], ["O", 0.8291, 0.4604, 0.3386], ["O", 0.3516, 0.197, 0.68], ["O", 0.9996, 0.3253, 0.7432], ["O", 0.1944, 0.2872, 0.5595], ["O", 0.0518, 0.6784, 0.4535], ["O", 0.9525, 0.7532, 0.6176], ["O", 0.8401, 0.1407, 0.2405], ["Ge", 0.9725, 0.0898, 0.2375], ["O", 0.5314, 0.3262, 0.3235], ["Si", 0.3976, 0.4924, 0.4292], ["Si", 0.7527, 0.527, 0.8711], ["O", 0.7615, 0.8222, 0.3885], ["O", 0.4802, 0.4489, 0.5457], ["Si", 0.7321, 0.0208, 0.6975], ["O", 0.9467, 0.7298, 0.3794], ["O", 0.0572, 0.1788, 0.801], ["O", 0.1747, 0.884, 0.263], ["O", 0.112, 0.8267, 0.9003], ["O", 0.241, 0.9149, 0.5787], ["O", 0.007, 0.9321, 0.5423], ["O", 0.1015, 0.6669, 0.3218], ["Ge", 0.4642, 0.8673, 0.312], ["Si", 0.4275, 0.2469, 0.4477], ["O", 0.9209, 0.7537, 0.195], ["O", 0.5626, 0.07, 0.8158], ["Si", 0.4804, 0.7678, 0.7173], ["Ge", 0.4857, 0.3772, 0.5994], ["Ge", 0.9896, 0.6728, 0.6632], ["O", 0.8154, 0.268, 0.472], ["O", 0.3893, 0.3824, 0.7398], ["Si", 0.8782, 0.3371, 0.5229], ["Si", 0.9248, 0.6417, 0.229], ["O", 0.9152, 0.9345, 0.8398], ["Ge", 0.1208, 0.3806, 0.5787], ["Ge", 0.8904, 0.5842, 0.4802], ["O", 0.3377, 0.266, 0.2607], ["Si", 0.5369, 0.3996, 0.837], ["O", 0.0687, 0.3156, 0.3541], ["Ge", 0.3216, 0.0634, 0.6152], ["H", 0.4065, 0.5584, 0.2214], ["H", 0.9462, 0.8387, 0.2101], ["H", 0.8045, 0.4164, 0.2237], ["H", 0.2222, 0.9626, 0.2832], ["H", 0.6059, 0.2652, 0.9104], ["H", 0.0152, 0.7872, 0.897], ["H", 0.9377, 0.5439, 0.9028], ["H", 0.5939, 0.6645, 0.8215]]}, "structure_after_r2scan": {"lattice_angstrom": [[11.46, 0.0, 0.0], [-5.73, 9.924, 0.0], [0.0, 0.0, 28.533]], "sites_fractional": [["Mo", 0.1353, 0.6421, 0.0546], ["Se", 0.8018, 0.3076, 0.9972], ["Se", 0.8013, 0.3085, 0.114], ["Mo", 0.3006, 0.9743, 0.0558], ["Se", 0.9679, 0.6425, 0.9969], ["Se", 0.9695, 0.6419, 0.1117], ["Mo", 0.1332, 0.1422, 0.0562], ["Se", 0.8016, 0.8092, 0.9965], ["Se", 0.8017, 0.8093, 0.113], ["Mo", 0.3017, 0.4747, 0.0556], ["Se", 0.9685, 0.143, 0.9973], ["Se", 0.9661, 0.141, 0.1139], ["Mo", 0.4697, 0.8113, 0.055], ["Se", 0.1353, 0.4749, 0.9969], ["Se", 0.1364, 0.4772, 0.1139], ["Mo", 0.4698, 0.3113, 0.0561], ["Se", 0.1358, 0.9782, 0.9973], ["Se", 0.134, 0.975, 0.1141], ["Mo", 0.6342, 0.643, 0.0551], ["Se", 0.3016, 0.308, 0.9975], ["Se", 0.3019, 0.3089, 0.1139], ["Mo", 0.8014, 0.9748, 0.0552], ["Se", 0.4676, 0.6421, 0.9969], ["Se", 0.4685, 0.6439, 0.1132], ["Mo", 0.6335, 0.1423, 0.0557], ["Se", 0.3022, 0.8103, 0.9967], ["Se", 0.3015, 0.8078, 0.1135], ["Mo", 0.8018, 0.4734, 0.0554], ["Se", 0.4661, 0.1422, 0.9981], ["Se", 0.4673, 0.1423, 0.1142], ["Mo", 0.9694, 0.8109, 0.055], ["Se", 0.6359, 0.4759, 0.9978], ["Se", 0.6368, 0.4779, 0.114], ["Mo", 0.9697, 0.3106, 0.0558], ["Se", 0.6356, 0.9776, 0.9967], ["Se", 0.6349, 0.976, 0.1136], ["Si", 0.7313, 0.1184, 0.282], ["Si", 0.3875, 0.5008, 0.7729], ["Si", 0.4975, 0.1273, 0.8538], ["O", 0.7973, 0.121, 0.3325], ["O", 0.2766, 0.445, 0.292], ["O", 0.852, 0.7056, 0.4966], ["O", 0.6505, 0.4418, 0.6201], ["O", 0.6663, 0.9432, 0.4237], ["O", 0.0886, 0.9989, 0.7631], ["Si", 0.3429, 0.0124, 0.3726], ["Si", 0.8167, 0.9541, 0.424], ["O", 0.8688, 0.4775, 0.5259], ["O", 0.3203, 0.0782, 0.3241], ["O", 0.2792, 0.2703, 0.3492], ["Si", 0.8403, 0.2356, 0.6201], ["Si", 0.9453, 0.8692, 0.4925], ["O", 0.8833, 0.7412, 0.7793], ["O", 0.0016, 0.2938, 0.6219], ["O", 0.1283, 0.2738, 0.2223], ["O", 0.0086, 0.0888, 0.2974], ["O", 0.3828, 0.1278, 0.4109], ["O", 0.7682, 0.0916, 0.6468], ["O", 0.4596, 0.8653, 0.7575], ["O", 0.3132, 0.4546, 0.4776], ["Si", 0.0669, 0.0513, 0.8136], ["Si", 0.5332, 0.0273, 0.7628], ["O", 0.0524, 0.9034, 0.4494], ["O", 0.2434, 0.5393, 0.6037], ["Si", 0.4667, 0.1686, 0.6969], ["O", 0.6789, 0.7653, 0.8213], ["Ge", 0.6758, 0.3148, 0.3345], ["O", 0.4486, 0.0656, 0.6537], ["O", 0.1577, 0.0368, 0.6285], ["O", 0.1537, 0.8328, 0.8086], ["Ge", 0.9398, 0.6273, 0.3329], ["O", 0.0933, 0.6245, 0.635], ["O", 0.8355, 0.5521, 0.6865], ["O", 0.6035, 0.4589, 0.8908], ["Si", 0.072, 0.7976, 0.4179], ["Si", 0.2012, 0.9272, 0.8556], ["O", 0.5091, 0.7602, 0.3426], ["O", 0.4143, 0.2112, 0.5828], ["O", 0.6838, 0.2308, 0.2839], ["Ge", 0.71, 0.3082, 0.4422], ["O", 0.4593, 0.4833, 0.8208], ["O", 0.6318, 0.8635, 0.6968], ["O", 0.6661, 0.0931, 0.73], ["Ge", 0.0163, 0.1865, 0.7407], ["Si", 0.7235, 0.4102, 0.6633], ["O", 0.438, 0.0864, 0.7456], ["O", 0.7975, 0.2329, 0.5652], ["O", 0.8384, 0.6982, 0.8693], ["O", 0.0391, 0.3909, 0.5287], ["O", 0.313, 0.4912, 0.3856], ["Si", 0.3714, 0.2372, 0.3149], ["O", 0.3327, 0.7735, 0.2766], ["O", 0.6944, 0.4779, 0.8153], ["O", 0.7872, 0.4828, 0.4344], ["Ge", 0.5986, 0.784, 0.3947], ["Ge", 0.0827, 0.8972, 0.5906], ["Ge", 0.2199, 0.5969, 0.6603], ["O", 0.2141, 0.8763, 0.3905], ["O", 0.0818, 0.7982, 0.7057], ["O", 0.3887, 0.4155, 0.6396], ["Ge", 0.3238, 0.3493, 0.5202], ["O", 0.946, 0.0844, 0.4012], ["O", 0.3585, 0.9926, 0.8683], ["O", 0.823, 0.4971, 0.2058], ["O", 0.8455, 0.4788, 0.8936], ["O", 0.4774, 0.6475, 0.7489], ["O", 0.08, 0.6505, 0.2319], ["O", 0.4654, 0.2442, 0.8346], ["O", 0.5231, 0.6489, 0.4324], ["Si", 0.1782, 0.7432, 0.2749], ["O", 0.6621, 0.2314, 0.3869], ["O", 0.226, 0.455, 0.6932], ["Ge", 0.9573, 0.1491, 0.3457], ["O", 0.8847, 0.6635, 0.2806], ["O", 0.1255, 0.1977, 0.6972], ["O", 0.2403, 0.4827, 0.7847], ["O", 0.5625, 0.2604, 0.4734], ["O", 0.3804, 0.7295, 0.675], ["Ge", 0.2948, 0.3201, 0.6882], ["Si", 0.2348, 0.3847, 0.345], ["O", 0.8552, 0.9349, 0.4765], ["O", 0.4607, 0.39, 0.4245], ["Si", 0.2771, 0.361, 0.246], ["O", 0.5997, 0.9704, 0.2741], ["O", 0.3729, 0.4697, 0.2067], ["O", 0.6095, 0.3092, 0.6999], ["O", 0.1384, 0.5952, 0.7216], ["Si", 0.1433, 0.4672, 0.7399], ["O", 0.8055, 0.3382, 0.6461], ["Si", 0.8271, 0.7856, 0.8243], ["O", 0.4521, 0.9698, 0.3557], ["Ge", 0.0529, 0.8322, 0.7611], ["O", 0.8654, 0.0445, 0.727], ["O", 0.5919, 0.1832, 0.9003], ["O", 0.3129, 0.2127, 0.488], ["O", 0.1773, 0.0564, 0.8503], ["O", 0.8336, 0.456, 0.3387], ["O", 0.3485, 0.1974, 0.6826], ["O", 0.999, 0.3303, 0.7442], ["O", 0.1935, 0.2901, 0.5603], ["O", 0.0543, 0.676, 0.4525], ["O", 0.9547, 0.7524, 0.6169], ["O", 0.8426, 0.1553, 0.2404], ["Ge", 0.9794, 0.1195, 0.2378], ["O", 0.5327, 0.3298, 0.3244], ["Si", 0.4025, 0.4941, 0.4305], ["Si", 0.7576, 0.5353, 0.868], ["O", 0.7689, 0.8232, 0.3881], ["O", 0.4811, 0.4497, 0.5471], ["Si", 0.7341, 0.024, 0.6985], ["O", 0.9528, 0.7316, 0.3784], ["O", 0.0674, 0.1869, 0.7999], ["O", 0.1716, 0.88, 0.2667], ["O", 0.1179, 0.8319, 0.9003], ["O", 0.2454, 0.9154, 0.5801], ["O", 0.0164, 0.9328, 0.5413], ["O", 0.1046, 0.6595, 0.3225], ["Ge", 0.4703, 0.8698, 0.3133], ["Si", 0.4283, 0.2471, 0.4494], ["O", 0.9323, 0.7571, 0.1961], ["O", 0.5711, 0.0801, 0.8164], ["Si", 0.4822, 0.7719, 0.7189], ["Ge", 0.4856, 0.379, 0.6013], ["Ge", 0.9907, 0.6732, 0.6634], ["O", 0.8173, 0.2689, 0.473], ["O", 0.3809, 0.3819, 0.7416], ["Si", 0.8806, 0.3401, 0.5239], ["Si", 0.9314, 0.6405, 0.2291], ["O", 0.9237, 0.942, 0.837], ["Ge", 0.1243, 0.3878, 0.5798], ["Ge", 0.8929, 0.5853, 0.4794], ["O", 0.3364, 0.2627, 0.2617], ["Si", 0.5389, 0.4059, 0.8368], ["O", 0.0737, 0.32, 0.3506], ["Ge", 0.3238, 0.0646, 0.6163], ["H", 0.4358, 0.5575, 0.2188], ["H", 0.9731, 0.8431, 0.2119], ["H", 0.7991, 0.4163, 0.2234], ["H", 0.2233, 0.9599, 0.2859], ["H", 0.6315, 0.2777, 0.907], ["H", 0.021, 0.7871, 0.8959], ["H", 0.9419, 0.5283, 0.89], ["H", 0.6023, 0.6795, 0.8138]]}, "definitions": "The barrier for holes is the channel's valence edge less the insulator's, and that for electrons is the insulator's conduction edge less the channel's. By our own rule, the glass's valence edge passes over one filled level for every 20 anions, which in oxides usually puts it 0.2 to 0.7 eV under the highest, and with nitrogen can put it further. Its conduction edge passes over up to as many empty levels that are spread over fewer than ten atoms.", "run_times": ["r²SCAN and HSE06 on the channel in our DFT code, 2 runs (3 to 12 atoms): 10 to 58 s each on 16 vCPUs (AMD EPYC).", "melt, quench and vibrations of the glass with PET-MAD, 6 runs (114 atoms): 1,279 to 2,424 s each on 4 vCPUs (AMD EPYC, Intel Xeon).", "r²SCAN relaxation of the glass in our DFT code, 6 runs (114 atoms): 92 to 279 s each on 16 vCPUs (AMD EPYC, Intel Xeon).", "levels of the glass in our DFT code, once with HSE06 and twice with dielectric-dependent PBE0, 6 runs (114 atoms): 265 to 495 s each on 16 vCPUs (AMD EPYC, Intel Xeon).", "melt and quench of the film with PET-MAD, 16 runs (147 atoms): 1,094 to 2,030 s each on 4 vCPUs (AMD EPYC, Intel Xeon).", "relaxation of the sheet on the film with PET-MAD and D3, 16 runs (183 atoms): 310 to 762 s each on 4 vCPUs (AMD EPYC, Intel Xeon).", "r²SCAN+rVV10 relaxation of the stack in our DFT code, 16 runs (183 atoms): 74 to 275 s each on 16 vCPUs (AMD EPYC)."]}